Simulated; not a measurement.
{"formula": "Pd7GeP2", "space_group": "I4/mmm", "property": "relaxed structure and formation energy", "method": {"name": "r²SCAN", "program": "dft", "known_error": "On compounds other than oxides and halides in our tests, it missed measured formation enthalpies by 0.06 eV per atom and volumes by 1.6% on average. Its competing phases and elements may have used any of our builds. Put on one zero, their energies agreed within 0.13 meV per atom in nine of ten, but about one magnetic run in fifty ended in another state."}, "notes": ["A learned potential took the relaxation's first steps, and DFT finished it. No distortion of lower symmetry was looked for, except any that an order of spins or orbitals brings, so the crystal may be unstable against one.", "The hull is built from a list of measured and predicted phases of these elements, in the same method. Most of those were relaxed by a learned potential and then loosely by DFT, which in a few left the potential's cell as it was.", "In our tests the cohesive energies of 22 transition metals missed by 0.4 eV per atom on average, and a compound carries its elements' errors in proportion.", "The states at the Fermi level are averaged over about 0.1 eV.", "A label such as Pd1 counts that element's sites, in the structure's order.", "The formation energy is relative to fcc Pd (ferromagnetic in r²SCAN, unlike the real metal; the moments lower that metal by about 10 meV per Pd atom), diamond Ge and black P (measured enthalpies usually start from red P or else from white P, which lies higher).", "Our list of phases has no other structure of this formula, so none was compared."], "structure": {"cell": {"a": 3.932, "c": 19.47}, "sites": [["Pd", "2a", 0, 0, 0], ["Pd", "4d", 0, 0.5, 0.25], ["Pd", "8g", 0, 0.5, 0.1032], ["Ge", "2b", 0, 0, 0.5], ["P", "4e", 0, 0, 0.1723]], "relaxed_in": "r²SCAN", "before_relaxation": {"source": "a guess, made by putting other elements into a known structure and scaling its cell", "space_group": "I4/mmm", "cell": {"a": 3.945, "c": 19.453}, "sites": [["Pd", "2a", 0, 0, 0], ["Pd", "4d", 0, 0.5, 0.25], ["Pd", "8g", 0, 0.5, 0.1066], ["Ge", "2b", 0, 0, 0.5], ["P", "4e", 0, 0, 0.1741]]}}, "values": {"formation_energy_eV_per_atom": -0.451, "energy_above_hull_meV_per_atom": 63, "cohesive_energy_eV_per_atom": 4.39, "band_gap_eV": 0.0, "states_at_fermi_level_per_eV_per_atom": 0.54, "unenhanced_sommerfeld_coefficient_mJ_per_K2_per_mol_of_atoms": 1.26, "density_g_per_cm3": 9.71, "volume_Å3_per_atom": 15.05, "magnetic_order": "none", "dimensions_of_bonding": 3, "is_polar": false, "nearest_neighbours_Å": {"Pd–P": 2.38, "Pd–Ge": 2.78}, "neighbours": {"Pd1": "4 Ge at 2.78 Å and 8 Pd at 2.81 Å [cuboctahedron]", "Pd2": "4 P at 2.48 Å and 6 Pd (4 at 2.78 and 2 at 2.86 Å) [PdP₄ tetrahedron, angles 105 to 112°]", "Pd3": "2 P at 2.38 Å (111° apart), 7 Pd (4 at 2.78, 2 at 2.81 and 1 at 2.86 Å) and 2 Ge at 2.81 Å", "Ge": "12 Pd (4 at 2.78 and 8 at 2.81 Å) [cuboctahedron]", "P": "8 Pd (4 at 2.38 and 4 at 2.48 Å) [PPd₈ cube]"}, "shortest_distances_of_other_pairs_Å": {"Ge–Ge": 3.93}, "lowest_mixture_of_other_formulas": [{"formula": "Pd3P", "space_group": "Pnma", "share_of_atoms": 0.52, "formation_energy_eV_per_atom": -0.509, "structure_is_from": "the Materials Project"}, {"formula": "Pd6Ge2P", "space_group": "P-62m", "share_of_atoms": 0.45, "formation_energy_eV_per_atom": -0.521, "structure_is_by_analogy": true}, {"formula": "PdP2", "space_group": "C2/c", "share_of_atoms": 0.03, "formation_energy_eV_per_atom": -0.497, "structure_is_from": "the Materials Project"}], "energy_above_that_mixture_meV_per_atom": 63}, "notes_on_the_results": {"notes": ["Through its 4 P, Pd2 shares edges with 6 Pd, and corners with 16 Pd (Pd–P–Pd 105 to 177°). Through its 2 P, Pd3 shares an edge with 1 Pd, and corners with 12 Pd (Pd–P–Pd 71 to 177°). That count leaves out Ge.", "No lower state came from starting with parallel spins."]}, "run_times": {"relaxation_and_ground_state": ["The learned potential PET-MAD, first guess at the structure, which DFT may not use (10 atoms): 12 s on 4 vCPUs (AMD EPYC).", "r²SCAN single point, 5 runs (10 atoms): from 7 s (243 k-points, light settings) to 22 s (675 k-points) on 4 vCPUs (AMD EPYC), summing to 62 s.", "r²SCAN relaxation (10 atoms, 256 k-points, 6 steps): 19 s on 4 vCPUs (AMD EPYC).", "r²SCAN single point with band energies (10 atoms, 288 k-points, bands at 157 k-points): 10 s on 16 vCPUs (AMD EPYC).", "Together these used 8.9 vCPU-minutes."]}}